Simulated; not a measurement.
{"formula": "MnSb2O4", "space_group": "P4_2/mbc", "property": "orbital make-up of the electronic states", "method": {"name": "r²SCAN+U (U = 1.7 eV on Mn), with Löwdin's projections of the states", "program": "our DFT code", "known_error": "In our tests on eleven compounds of Cr to Ni, VASP's U, which acts on other orbitals than our DFT code's, gave the d states 1 to 9 points more of the valence edge, in one made the lowest empty state another band's, and moved the d states' centre up by up to 0.4 eV and the anion's p down by up to 0.6 in the five where those were compared, while another choice of orbitals often changes a share by 10 to 60% of itself."}, "notes": ["Our DFT code projects the states on free atoms' orbitals, made orthogonal by Löwdin's method, and our own script averages over energy, so counts and shares are approximate.", "A shell's centre is the mean energy of the middle 80% of its filled states, over all its element's atoms, and its marks are the means around their 10% and 90% points. Its count includes its share of the bonds, so a formally empty shell has one too.", "What a shell has below the lowest energy that is counted, as in the 2s bands of N, O and F, is left out, so its count can be short.", "Energies are from the valence-band top, and states are counted down to −12 eV, or −17 for Sb 5s. A shell may have gaps between its marks, so its centre is a mean and needn't be a level. Weight in a distant band can pull a mark far out, and the centre too.", "The U lowers the filled states of the shell that it acts on and raises the empty ones, so these figures depend on its size.", "The shares of the highest filled and the lowest empty state are means over any states that are degenerate with them. Those within 0.3 eV can differ, since a flatter band nearby can outweigh that state.", "The rest of the states lies in shells that aren't named, such as most elements' outer s, or in no orbital, as between the atoms. Most metals' empty p shells aren't projected on, so their neighbours' counts and shares take in part of that weight.", "These states are calculated without spin–orbit coupling, which would split Sb 5p.", "The remaining notes are on the crystal's structure and ground state.", "In our tests on oxides of divalent Mn or Ni, the gap in r²SCAN with a U was mostly too narrow, by up to 1.8 eV.", "r²SCAN+U can choose the wrong magnetic order, or give one to a crystal that really has none."], "structure": {"cell": {"a": 8.763, "c": 6.007}, "sites": [["Mn", "4d", 0, 0.5, 0.25], ["Sb", "8h", 0.1676, 0.18, 0], ["O", "8g", 0.18, 0.68, 0.25], ["O", "8h", 0.1438, 0.3999, 0]], "relaxed_in": "r²SCAN+U (U = 1.7 eV on Mn)", "starting_structure": "a calculated one from the Materials Project"}, "values": {"filled_shells": {"Mn 3d": {"electrons_per_atom": 5.2, "centre_eV": -2.56, "lower_mark_eV": -5.1, "upper_mark_eV": -0.4}, "Sb 5s": {"electrons_per_atom": 1.5, "centre_eV": -7.35, "lower_mark_eV": -10.4, "upper_mark_eV": -2.0}, "Sb 5p": {"electrons_per_atom": 1.6, "centre_eV": -4.59, "lower_mark_eV": -6.6, "upper_mark_eV": -1.8}, "O 2p": {"electrons_per_atom": 5.1, "centre_eV": -4.29, "lower_mark_eV": -7.4, "upper_mark_eV": -2.0}}, "shares_within_0.3_eV_of_the_valence_band_top_percent": {"Mn 3d": 52, "O 2p": 41, "Sb 5p": 3, "the rest": 4}, "shares_within_0.3_eV_of_the_conduction_band_bottom_percent": {"Sb 5p": 67, "O 2p": 14, "Mn 3d": 1, "Sb 5s": 1, "the rest": 16}, "shares_of_the_highest_filled_state_percent": {"Mn 3d": 50, "O 2p": 45, "Sb 5p": 1, "the rest": 3}, "shares_of_the_lowest_empty_state_percent": {"Sb 5p": 78, "O 2p": 3, "the rest": 18}}, "ground_state": {"method": "r²SCAN+U", "program": "our DFT code", "energy_above_hull_meV_per_atom": 0, "magnetic_order": "antiferromagnetic"}, "run_times": {"this_property": ["Our DFT code, r²SCAN+U single point with density of states (28 atoms, 36 k-points, 441-point k-mesh for the density of states, spin-polarised): 3.0 min on 16 vCPUs (AMD EPYC)."]}}